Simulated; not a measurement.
{"formula": "Sr2CrO3Br", "space_group": "P4/nmm", "property": "magnetic ground state among collinear orders", "method": {"name": "r²SCAN+U+rVV10 (U = 1 eV on Cr)", "program": "dft", "known_error": "On oxides and halides with a U in our tests, it told rightly whether a magnet has a net moment or is an antiferromagnet in 158 of 184, missed measured ordered moments by 0.3 μB on average, and gave an order to 10 of 11 that really have none. Its competing phases and elements may have used any of our builds. Put on one zero, their energies agreed within 0.13 meV per atom in nine of ten, but about one magnetic run in fifty ended in another state."}, "notes": ["The moments are spins alone, and a site's is that within a sphere whose radius is about 0.4 of its atom's shortest bond.", "In our tests on oxides, the gap in r²SCAN with a U missed measured ones by 0.5 eV on average, and was about as often too wide as too narrow."], "caution": "Some of these results are doubtful; see the notes after them.", "values": {"magnetic_order": "antiferromagnetic", "kind_of_order_is_decided_in_this_method": true, "net_moment_μB_per_formula_unit": 0.0, "site_moments_μB": {"Cr": [2.27, -2.27]}, "list_of_orders": [{"order": "the ground state's order (spins opposed in all of the Cr–Cr pairs at 3.93 Å, half at 6.53 Å and half at 9.41 Å)", "energy_meV_per_magnetic_atom": -4.8}, {"order": "spins opposed in half of the Cr–Cr pairs at 3.93 Å, half at 6.53 Å and half at 9.41 Å", "energy_meV_per_magnetic_atom": -4.6}, {"order": "spins opposed in none of the Cr–Cr pairs at 3.93 Å, all at 6.53 Å and none at 9.41 Å", "energy_meV_per_magnetic_atom": -1.2}, {"order": "spins opposed in none of the Cr–Cr pairs at 3.93 Å, all at 6.53 Å and all at 9.41 Å", "energy_meV_per_magnetic_atom": -1.1}, {"order": "parallel spins", "energy_meV_per_magnetic_atom": 0}]}, "structure": {"origin_choice": 2, "cell": {"a": 3.935, "c": 14.84}, "sites": [["Sr", "2c", 0.25, 0.25, 0.0901], ["Sr", "2c", 0.25, 0.25, 0.3222], ["Cr", "2c", 0.25, 0.25, 0.8001], ["O", "2c", 0.25, 0.25, 0.9267], ["O", "4f", 0.75, 0.25, 0.2157], ["Br", "2c", 0.25, 0.25, 0.5867]], "relaxed_in": "r²SCAN+U+rVV10 (U = 1 eV on Cr)", "starting_structure": "a calculated one, made by putting other elements into a structure from the Materials Project or the Crystallography Open Database and relaxing it with the learned potential PET-OMat"}, "ground_state": {"method": "r²SCAN+U+rVV10", "program": "dft", "energy_above_hull_meV_per_atom": 0}, "notes_on_the_results": {"notes": ["By their coarse meshes of k-points, the list's energies can be several meV off.", "Spins are opposed in all of the Cr–Cr pairs at 3.94 Å and in none at 5.57 Å. The spins form alternating (110) layers, 2.8 Å apart. The pairs that O bridges at over 140° are Cr–O–Cr at 3.94 Å (166°), all opposed.", "This is the lowest state found from seven collinear starts. The list's distances and energies, per Cr, are from rougher runs with fewer k-points, on the structure relaxed from parallel spins. With the two compared states relaxed and with the full k-points, this state lies 9.9 meV per Cr below parallel spins. The list leaves out further states, from 0.0 up."]}}